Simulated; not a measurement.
{"fragment": "RuCl2(CO)3", "formula": "RuC3O3Cl2", "covered_by": "Al*, 14 in the cell, or 13.8 a nm²", "face": "Ru(0001)", "about": "Part of a network of reactions for the thermal atomic layer deposition of Ru on itself. The slab was cut from the crystal at rev-vdW-DF2's lattice (a = 2.711, c = 4.276 Å), and is 6.4 Å thick, with its lowest 50% of atoms held. In rev-vdW-DF2's tests of this slab with Cl, CO and an adatom, a finer k-mesh than the energies' moved an energy of adsorption by up to 0.01 eV (0.5%), a wider cell (where the site was the same) by 0.01 eV (0.6%), and more held layers by 0.07 eV (3.3%), where the percentages are of those energies' mean size.", "method": "Plane-wave PAW DFT in our DFT code. rev-vdW-DF2 made the structures and vibrations, from starts that learned potentials proposed, and r²SCAN+rVV10, optB88-vdW and RPBE are single points on those structures. optB88-vdW is close kin to rev-vdW-DF2, so their agreement shows little. RPBE has no dispersion, so it binds large fragments too weakly, to the slab and to each other. A star marks what is adsorbed. Energies are electronic, with no zero-point energy unless they say so. PET-MAD ran with D3 dispersion. The slab is Ru64, with its lowest 32 atoms held, in a cell of 1.02 nm² by 27.5 Å, with a dipole correction. Its k-mesh is 2×2 shifted for structures and 3×3 shifted for energies, which are extrapolated from a Gaussian smearing of 0.2 eV. Each energy had a search for lower electronic states. rev-vdW-DF2's also tested for a magnet, and the other methods have spin only where it found one. In a bond or a structure the slab's atoms are marked (s) and the layer's (l), and z is from the slab's highest atom under the layer alone. Atoms count as bonded within 1.22 times the sum of their covalent radii plus 0.1 Å, and hollows of different stacking aren't told apart. Wavenumbers are with the slab held still, so by the reduced mass the stretch of a bond to one of its atoms is too low, by up to about half where that atom is much the lighter. The layer is held still too, so the stretch of a heavy atom's bond to one of its light atoms can be several times too low. The layer serves as the surface. Its atoms stay near their places in the lowest arrangement found in which all touch the slab, and none of the slab's moves by over about 1.8 Å. Each energy is taken against that layer alone. Whatever the equation names is added to the whole layer. Whether such a layer would form, or last at a process's temperature, isn't tested here.", "the_layer_alone_in_rev-vdW-DF2": {"copies_by_their_bonds": {"Al to 3 Ru": 14}, "contacts_of_bonding_length_between_copies": {"Al–Al": 36}}, "known_errors": ["Against 9 binding energies of H, O and small molecules on Ru, Rh and Ir, derived from measurements, the mean absolute error was 0.33 eV (29% of the mean size) in rev-vdW-DF2, 0.49 (43%) in r²SCAN+rVV10, 0.33 (29%) in optB88-vdW and 0.29 (25%) in RPBE. In rev-vdW-DF2, all of them were too strong. RPBE's error is mostly that of NH₃ and two alkanes, which it binds too weakly or not at all. In rev-vdW-DF2, 7 differences between them of over 0.2 eV (0.61 on average) were 25% off, and 100% had the right sign. So rev-vdW-DF2 missed our pass mark (0.2 eV and 25%, with differences under 50% off and 85% right in sign). Trends between faces are barely tested. No measured case had a halogen, a precursor or a large ligand, or was on Mo or a compound.", "In all 26 whole reactions that were checked against tabulated enthalpies (of metal halides, carbonyls and RuO₄), all four methods put the way from the gaseous precursor to the film too far uphill, by a mean 1.6 to 1.9 eV a molecule (47% to 57% of the mean size). Their spread doesn't show this error, and how it's shared among the steps is unknown.", "That check is of clean faces. Among spectators only two values were checked, water's binding among O on Ru and CO's barrier to burning among O on Rh (with 0.44 of a layer, against the measured 0.5), and the mean absolute error was 0.18 eV (20% of the mean size) in rev-vdW-DF2, 0.33 (37%) in r²SCAN+rVV10, 0.18 (21%) in optB88-vdW and 0.27 (30%) in RPBE. These are too few for a pass.", "A lower arrangement may exist. A fragment that is no step's reactant has seldom had such a start.", "Of 161 random states and tops on covered faces, a search twice as long from another seed found one lower by over 0.1 eV for 29 (18%), by 1.12 eV at most, and only a higher one for 25. It found one for 1 of the 2 that had none.", "In 14 random cases with no spin in the narrower cells, VASP's r²SCAN+rVV10 gave the saddles' heights over their two ends within 0.008 eV of this program's on average (1.0% of their mean size), and 0.04 eV at worst."], "search": "The learned potential PET-MAD relaxed 112 starts, and then 96 changes to the lowest. The starts brought the free molecule down onto the layer, and as that could bond its centre to the surface, 72 more were docked. Another learned potential relaxed the lowest again, with more starts. DFT relaxed 5 of the proposed structures.", "reaction": "RuCl2(CO)3(g) → RuCl2(CO)3*", "its_energy_eV": {"covered": {"rev-vdW-DF2": -3.5, "r²SCAN+rVV10": -3.86, "optB88-vdW": -3.63, "RPBE": -1.86, "range": "2.00 eV, 62% of their mean size (0.36 eV without RPBE)", "signs": "agree"}, "clean": {"rev-vdW-DF2": -4.84, "r²SCAN+rVV10": -5.38, "optB88-vdW": -4.75, "RPBE": -2.7}}, "rise_from_the_clean_face_eV": {"rev-vdW-DF2": 1.33, "r²SCAN+rVV10": 1.51, "optB88-vdW": 1.12, "RPBE": 0.84, "range": "0.67 eV, 56% of their mean size (0.39 eV without RPBE)", "signs": "agree"}, "in_rev-vdW-DF2": {"bonded": "Ru to 1 Al; C to 1 Al; O to 1 Al; Cl to 1 Al (×2)", "bonded_on_the_clean_face": "Ru to 3 Ru; C to 1 Ru (×2); Cl to 2 Ru (×2)", "bonds_to_the_slab_Å": {"Ru1–Al(l)": [2.62], "C4–Al(l)": [2.07], "O5–Al(l)": [1.9], "Cl8–Al(l)": [2.26], "Cl9–Al(l)": [2.28]}, "own_bonds_Å": {"Ru1–C2": 1.95, "C2–O3": 1.15, "Ru1–C4": 1.92, "C4–O5": 1.28, "Ru1–C6": 1.83, "C6–O7": 1.16, "Ru1–Cl8": 2.75, "Ru1–Cl9": 2.62}, "bader_charge_e": -2.79, "bader_charges_e": {"Ru1": 0.39, "C2": 0.96, "O3": -1.09, "C4": 0.03, "O5": -1.3, "C6": 0.9, "O7": -1.14, "Cl8": -0.77, "Cl9": -0.76}, "work_function_eV": {"the_layer_alone": 4.55, "with_it": 5.01}, "structure_Å": "Ru1 0.00 0.00 4.45; C2 0.12 -0.47 6.34; O3 -0.01 -0.73 7.45; C4 -1.12 -1.37 3.73; O5 -2.38 -1.61 3.81; C6 -1.38 1.15 4.82; O7 -2.26 1.84 5.15; Cl8 1.94 1.94 4.29; Cl9 2.06 -1.60 4.21; Al(l) -0.40 0.79 1.98; Al(l) -0.29 -2.15 2.00; Al(l) -3.05 -2.27 2.15; Al(l) 2.14 2.22 2.05; Al(l) 2.42 -2.29 2.06"}, "doubts": ["Some of these results are doubtful; see the notes after them."], "notes_on_the_results": {"doubts": ["In rev-vdW-DF2 2 of 5 starts of RuCl2(CO)3* didn't stay as they were. The lowest of those became RuCl(CO)3* + Cl*, 0.24 eV below the given state, which may be short-lived.", "On PET-MAD 68 of 112 starts of RuCl2(CO)3* broke up, so it may split as it lands. Its state is only the lowest that stayed whole.", "In rev-vdW-DF2 1 of 5 starts of RuCl2(CO)3* on the clean face didn't stay as they were. The lowest of those became RuCl(CO)3* + Cl*, 0.22 eV below the given state, which may be short-lived.", "On PET-MAD 61 of 112 starts of RuCl2(CO)3* on the clean face broke up, so it may split as it lands. Its state is only the lowest that stayed whole."]}, "run_times": ["a search for a fragment's layers with the learned potential PET-MAD (84 atoms): 786 s on 16 vCPUs (AMD EPYC).", "anneals by molecular dynamics, and relaxations with a learned potential, and not DFT (78 atoms): 122 s on one shared H100.", "relaxations with a learned potential, and not DFT, 2 runs (78 to 87 atoms): 1 to 41 s each on one shared H100.", "rev-vdW-DF2 relaxation of a slab in our DFT code, 8 runs (78 to 87 atoms): 26 to 642 s each on 16 vCPUs (AMD EPYC, Intel Xeon).", "rev-vdW-DF2 single point on a slab in our DFT code, with a search for lower electronic states, 4 runs (78 to 87 atoms): 27 to 558 s each on 16 vCPUs (AMD EPYC, Intel Xeon).", "a search for a fragment's poses with the learned potential PET-MAD (87 atoms): 2,642 s on 16 vCPUs (Intel Xeon).", "r²SCAN+rVV10 single point on a slab in our DFT code, with a search for lower electronic states, 2 runs (78 to 87 atoms): 185 to 212 s each on 16 vCPUs (AMD EPYC).", "optB88-vdW single point on a slab in our DFT code, with a search for lower electronic states, 2 runs (78 to 87 atoms): 43 to 69 s each on 16 vCPUs (AMD EPYC).", "RPBE single point on a slab in our DFT code, with a search for lower electronic states, 2 runs (78 to 87 atoms): 42 to 51 s each on 16 vCPUs (AMD EPYC).", "rev-vdW-DF2 force constants of an adsorbate by finite differences in our DFT code, 2 runs (87 atoms): 405 to 504 s each on 16 vCPUs (AMD EPYC)."]}